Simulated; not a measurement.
{"formula": "Li2InGaTe4", "space_group": "I-4", "property": "relaxed structure and formation energy", "method": {"name": "r²SCAN+rVV10", "program": "dft"}, "notes": ["A learned potential took the relaxation's first steps, and DFT finished it. No distortion of lower symmetry was looked for, except any that an order of spins or orbitals brings, so the crystal may be unstable against one.", "The values with spin–orbit coupling rest on a further run, with no atom moved. All the others leave it out.", "The hull is built from a list of measured and predicted phases of these elements, in the same method. Most of those were relaxed by a learned potential and then loosely by DFT, which in a few left the potential's cell as it was.", "A label such as Li1 counts that element's sites, in the structure's order.", "The formation energy is relative to bcc Li, fcc In, α-Ga and trigonal Te.", "Our list of phases has no other structure of this formula, so none was compared.", "The gap in r²SCAN+rVV10 is typically 20 to 30% too narrow, by our tests.", "With spin–orbit coupling a gap in r²SCAN+rVV10 is usually too narrow, so it needn't be nearer the real one than the gap without."], "values": {"formation_energy_eV_per_atom": -0.73, "energy_above_hull_meV_per_atom": 1, "cohesive_energy_eV_per_atom": 3.1, "band_gap_eV": 2.08, "gap_is_direct": true, "least_direct_gap_eV": 2.08, "density_g_per_cm3": 4.74, "volume_Å3_per_atom": 31.07, "magnetic_order": "none", "formation_energy_with_spin_orbit_eV_per_atom": -0.724, "band_gap_with_spin_orbit_eV": 1.81, "least_direct_gap_with_spin_orbit_eV": 1.83, "dimensions_of_bonding": 3, "is_polar": false, "nearest_neighbours_Å": {"Ga–Te": 2.62, "Li–Te": 2.72, "In–Te": 2.8}, "neighbours": {"Li1": "4 Te at 2.72 Å [LiTe₄ tetrahedron]", "Li2": "4 Te at 2.76 Å [LiTe₄ tetrahedron, angles 106 to 116°]", "In": "4 Te at 2.80 Å [InTe₄ tetrahedron]", "Ga": "4 Te at 2.62 Å [GaTe₄ tetrahedron]", "Te": "1 Ga at 2.62 Å, 2 Li at 2.72 and 2.76 Å and 1 In at 2.80 Å"}, "lowest_mixture_of_other_formulas": [{"formula": "LiGaTe2", "space_group": "I-42d", "share_of_atoms": 0.5, "formation_energy_eV_per_atom": -0.716, "structure_is_from": "the Materials Project"}, {"formula": "LiInTe2", "space_group": "I-42d", "share_of_atoms": 0.5, "formation_energy_eV_per_atom": -0.746, "structure_is_from": "the Materials Project"}], "energy_above_that_mixture_meV_per_atom": 1}, "structure": {"cell": {"a": 6.387, "c": 12.185}, "sites": [["Li", "2a", 0, 0, 0], ["Li", "2c", 0, 0.5, 0.25], ["In", "2b", 0, 0, 0.5], ["Ga", "2d", 0, 0.5, 0.75], ["Te", "8g", 0.2361, 0.2539, 0.8699]], "relaxed_in": "r²SCAN+rVV10", "before_relaxation": {"source": "a calculated one from the Open Quantum Materials Database", "space_group": "I-4", "cell": {"a": 6.469, "c": 12.262}, "sites": [["Li", "2a", 0, 0, 0], ["Li", "2c", 0, 0.5, 0.25], ["In", "2b", 0, 0, 0.5], ["Ga", "2d", 0, 0.5, 0.75], ["Te", "8g", 0.2363, 0.2521, 0.87]]}}, "notes_on_the_results": {"notes": ["Through its 4 Te, each Li shares corners with 4 Li (Li–Te–Li 107°), 4 In and 4 Ga. Through its 4 Te, In shares corners with 8 Li and 4 Ga. Through its 4 Te, Ga shares corners with 8 Li and 4 In.", "No moments survive from a start with parallel spins.", "The band gap is direct, at Γ."], "on_the_method": {"known_error": "On compounds with a large volume per atom in our tests, it missed measured formation enthalpies by 0.06 eV per atom and volumes by 1.7% on average. Its competing phases and elements may have used any of our builds. Put on one zero, their energies agreed within 0.13 meV per atom in nine of ten, but about one magnetic run in fifty ended in another state."}}, "run_times": {"relaxation_and_ground_state": ["The learned potential PET-MAD, first guess at the structure, which DFT may not use (8 atoms): 10 s on 4 vCPUs (Intel Xeon).", "r²SCAN+rVV10 single point, 3 runs (8 atoms): from 5 s (3×3×3 k-mesh) to 14 s (144 k-points) on 4 vCPUs, summing to 32 s.", "r²SCAN+rVV10 relaxation (8 atoms, 36 k-points, 6 steps): 14 s on 4 vCPUs (Intel Xeon).", "r²SCAN+rVV10 single point with band energies, 2 runs (8 atoms, 36 k-points): 5 s (bands at 11 k-points) and 17 s (bands at 49 k-points) on 4 vCPUs.", "r²SCAN+rVV10+SOC single point with band energies, 2 runs (8 atoms, 3×3×3 k-mesh): 5 s (bands at 8 k-points) and 8 s (with a search for the band edges over many further k-points) on 16 vCPUs (AMD EPYC).", "Together these used 8.7 vCPU-minutes."]}}